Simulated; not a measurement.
{"formula": "HoWO4Cl", "space_group": "C2/m", "property": "quasiparticle band gap", "method": {"name": "G₀W₀ from r²SCAN, without phonons or spin–orbit coupling, but for the values that name the coupling", "program": "our DFT code", "known_error": "In our tests on 47 oxides of early transition metals, G₀W₀ from r²SCAN was nearly always too wide: by 0.3 eV on average against ten band gaps, and by 1.2 against 37 edges of absorption. With Ti, V or Cr that is probably partly because our basis is incomplete."}, "notes": ["The 4f electrons of Ho are held in the core, so this is the gap between the other bands, and any 4f level inside it is missed. There is no harder PAW file with that core, so every run has the usual one for Ho.", "Spin–orbit coupling on W can narrow the gap by tenths of an eV or more where its p or d states form a band edge, above all a degenerate one.", "Excitons absorb light below this gap: by some tens of meV in a covalent semiconductor, by up to several tenths of an eV in an oxide, and by 1 to 4 eV where molecular ions or separate groups, such as NO₂⁻ or VO₄³⁻, hold them.", "Our DFT code gives the quasiparticle levels, and our own scripts extrapolate them in plane waves and k-points and interpolate them onto a denser mesh of k-points.", "Coordinates of k are in the reciprocal axes of the conventional cell.", "The remaining notes are on the crystal's structure and ground state.", "Ho is calculated as trivalent, with its 4f electrons held in the core, so their moment and levels are left out. Its PAW file is pslibrary's, regenerated with an added f projector that was set by agreement with VASP.", "The ground state's values with spin–orbit coupling are our DFT code's without it, plus the changes that VASP finds in r²SCAN, since our DFT code can't add it with our PAW files that hold 4f electrons in the core."], "values": {"band_gap_eV": 6.1, "gap_type": "indirect", "valence_top_at": "zone-boundary point k = (0.5, 0.5, 0)", "conduction_bottom_at": "zone-boundary point k = (0, 0, 0.5)", "least_direct_gap_eV": 6.44, "least_direct_gap_at": "zone-boundary point k = (0, 0, 0.5)", "numerical_error_eV": 0.05, "quasiparticle_weight_at_valence_top": 0.8, "quasiparticle_weight_at_conduction_bottom": 0.82, "gap_between_the_same_states_in_r²SCAN_eV": 3.59, "gap_between_the_same_states_with_bare_exchange_eV": 12.5, "band_gap_with_spin_orbit_eV": 6.06, "least_direct_gap_with_spin_orbit_eV": 6.39}, "structure": {"cell": {"a": 10.225, "b": 7.21, "c": 6.825, "beta": 107.63}, "sites": [["Ho", "4i", 0.2231, 0, 0.1132], ["W", "4i", 0.3631, 0, 0.7329], ["O", "4i", 0.297, 0, 0.4638], ["O", "4i", 0.4556, 0, 0.1937], ["O", "8j", 0.201, 0.3087, 0.1556], ["Cl", "4i", 0.0095, 0, 0.7648]], "relaxed_in": "r²SCAN", "starting_structure": "a calculated one from the Materials Project"}, "ground_state": {"method": "r²SCAN", "program": "our DFT code", "energy_above_hull_meV_per_atom": 0, "band_gap_eV": 3.59, "band_gap_with_spin_orbit_eV": 3.55, "magnetic_order_without_4f_moments": "none"}, "notes_on_the_results": {"notes": ["On 32 k-points, with the screening and the empty bands cut off at 100 eV, G₀W₀'s gap is an unconverged 6.10 eV. Extrapolating the mesh, from 16 and 32 points, changes that by 0.00 eV. Extrapolating the basis, by runs with harder PAW files and cutoffs of up to 260 eV on a coarser mesh, and by a remainder that is fitted to higher cutoffs in small cells, changes it by 0.00 eV. The numerical error is about ±0.05 eV, mostly from the basis.", "The gap with spin–orbit coupling is G₀W₀'s, less the 0.04 eV that the coupling takes from the gap in VASP's r²SCAN on this structure. That is only an estimate. The least direct gap with it is estimated in the same way. The coupling can't be added in our DFT code, since our PAW files with 4f electrons in the core are only scalar-relativistic."]}, "run_times": {"this_property": ["Our DFT code, G₀W₀@r²SCAN quasiparticle energies with their ground state, 3 runs (14 atoms): from 15 s (6 k-points, 600 bands, 100 eV screening cutoff) to 41 s (16 k-points, 600 bands, 100 eV screening cutoff) on 4 vCPUs (Intel Xeon), summing to 91 s.", "Our DFT code, G₀W₀@r²SCAN quasiparticle energies with their ground state, 2 runs (14 atoms): 34 s (6 k-points, 1,224 bands, 165 eV screening cutoff) and 51 s (32 k-points, 600 bands, 100 eV screening cutoff) on 16 vCPUs (Intel Xeon).", "Our DFT code, G₀W₀@r²SCAN quasiparticle energies with their ground state (14 atoms, 6 k-points, 2,353 bands, 260 eV screening cutoff): 55 s on 60 vCPUs (Intel Xeon).", "Our DFT code, r²SCAN single point with band energies (14 atoms, 48 k-points, bands at 13 k-points): 13 s on 4 vCPUs (Intel Xeon).", "Together these used 85 vCPU-minutes."]}}